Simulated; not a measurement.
{"formula": "Ti2TaZn", "space_group": "P4/mmm", "property": "relaxed structure and formation energy", "method": {"name": "r²SCAN", "program": "dft", "known_error": "On alloys and other crystals with few anions or none in our tests, it missed measured formation enthalpies by 0.05 eV per atom and volumes by 1.5% on average. Its competing phases and elements may have used any of our builds. Put on one zero, their energies agreed within 0.13 meV per atom in nine of ten, but about one magnetic run in fifty ended in another state."}, "notes": ["A learned potential took the relaxation's first steps, and DFT finished it. No distortion of lower symmetry was looked for, except any that an order of spins or orbitals brings, so the crystal may be unstable against one.", "The values with spin–orbit coupling rest on a further run, with no atom moved and the spins started along c. All the others leave it out.", "The hull is built from a list of measured and predicted phases of these elements, in the same method. Most of those were relaxed by a learned potential and then loosely by DFT, which in a few left the potential's cell as it was.", "In our tests the cohesive energies of 22 transition metals missed by 0.4 eV per atom on average, and a compound carries its elements' errors in proportion.", "The states at the Fermi level are averaged over about 0.1 eV.", "The formation energy is relative to ω-Ti (lower in r²SCAN than its usual form), bcc Ta and hcp Zn.", "Our list of phases has no other structure of this formula, so none was compared.", "r²SCAN can give a metal moments that are too large, or that the real one lacks, and can choose the wrong order."], "caution": "Some of these results are doubtful; see the notes after them.", "structure": {"cell": {"a": 2.786, "c": 8.583}, "sites": [["Ti", "2g", 0, 0, 0.2673], ["Ta", "1c", 0.5, 0.5, 0], ["Zn", "1d", 0.5, 0.5, 0.5]], "relaxed_in": "r²SCAN", "before_relaxation": {"source": "a calculated one from the Alexandria database", "space_group": "C2/m", "cell": {"a": 4.242, "b": 3.767, "c": 8.432, "beta": 93.47}, "sites": [["Ti", "4i", 0.4737, 0, 0.2598], ["Ta", "2a", 0, 0, 0], ["Zn", "2c", 0, 0, 0.5]]}}, "values": {"formation_energy_eV_per_atom": -0.079, "energy_above_hull_meV_per_atom": 58, "cohesive_energy_eV_per_atom": 4.78, "band_gap_eV": 0.0, "states_at_fermi_level_per_eV_per_atom": 1.06, "unenhanced_sommerfeld_coefficient_mJ_per_K2_per_mol_of_atoms": 2.51, "density_g_per_cm3": 8.53, "volume_Å3_per_atom": 16.66, "magnetic_order": "ferromagnetic", "kind_of_order_is_decided_in_this_method": false, "net_moment_μB_per_formula_unit": 1.43, "formation_energy_with_spin_orbit_eV_per_atom": -0.082, "band_gap_with_spin_orbit_eV": 0.0, "states_at_fermi_level_with_spin_orbit_per_eV_per_atom": 0.96, "dimensions_of_bonding": 3, "is_polar": false, "nearest_neighbours_Å": {"Ta–Ta": 2.79, "Ti–Ti": 2.79, "Zn–Zn": 2.79}, "neighbours": {"Ti": "4 Ti at 2.79 Å, 4 Zn at 2.81 Å and 4 Ta at 3.02 Å [cuboctahedron]", "Ta": "4 Ta at 2.79 Å and 8 Ti at 3.02 Å [cuboctahedron]", "Zn": "4 Zn at 2.79 Å and 8 Ti at 2.81 Å [cuboctahedron]"}, "lowest_mixture_of_other_formulas": [{"formula": "Ti2Zn", "space_group": "I4/mmm", "share_of_atoms": 0.75, "formation_energy_eV_per_atom": -0.18, "structure_is_from": "the Materials Project"}, {"formula": "Ta", "space_group": "P-42_1m", "share_of_atoms": 0.25, "formation_energy_eV_per_atom": -0.01, "lies_below_the_elements_reference": true, "structure_is_from": "the Materials Project"}], "energy_above_that_mixture_meV_per_atom": 58}, "notes_on_the_results": {"notes": ["The crystal's relaxation began in space group C2/m with 4 atoms in the primitive cell, and ended within 0.03 Å of the higher symmetry of space group P4/mmm.", "The magnetic order is undecided, since the lowest states are too close to rank with confidence."]}, "run_times": {"relaxation_and_ground_state": ["The learned potential PET-MAD, first guess at the structure, which DFT may not use (4 atoms): 24 s on 4 vCPUs (Intel Xeon).", "r²SCAN single point, 16 runs: from 10 s (4 atoms, 128 k-points, spin-polarised) to 81 s (8 atoms, 256 k-points, spin-polarised, light settings) on 4 vCPUs (Intel Xeon), summing to 7.7 min.", "r²SCAN single point, 2 runs (spin-polarised, light settings): 6 s (8 atoms, 288 k-points) and 29 s (16 atoms, 128 k-points) on 16 vCPUs.", "r²SCAN relaxation, 12 runs: from 10 s (4 atoms, 588 k-points, 9 steps) to 3.6 min (8 atoms, 1,600 k-points, spin-polarised, 6 steps) on 16 vCPUs, summing to 12 min.", "r²SCAN single point, 4 runs (8 atoms, spin-polarised, light settings): from 1.8 min (243 k-points) to 2.6 min (256 k-points) on 4 vCPUs (Intel Xeon), summing to 8.5 min.", "r²SCAN single point, 2 runs (8 atoms, 288 k-points, spin-polarised, light settings): 33 to 49 s each on 16 vCPUs (Intel Xeon).", "r²SCAN single point with band energies (4 atoms, 3,200 k-points, bands at 535 k-points, spin-polarised): 44 s on 16 vCPUs (Intel Xeon).", "r²SCAN single point with density of states (4 atoms, 2,250 k-points, spin-polarised): 18 s on 16 vCPUs (Intel Xeon).", "r²SCAN+SOC single point with density of states (4 atoms, 2,250 k-points): 80 s on 16 vCPUs (Intel Xeon).", "Together these used 5.5 vCPU-hours."]}}